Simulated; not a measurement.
{"formula": "PtTi4S8", "space_group": "C2/m", "property": "surface energy and work function", "of": {"face": "(0 0 1)", "terminations": ["2 S, with 2 Ti at 1.01 Å beneath it as cut", "2 S, with PtTi2 at 1.01 Å beneath it as cut"]}, "method": {"name": "r²SCAN on a slab", "program": "dft", "known_error": "In our r²SCAN tests, work functions were 0.2 eV too low on average and up to 0.7 (37 faces of 16 crystals), and five elements' mean surface energies within 21% of measurement; compounds' are untested."}, "notes": ["The surface stress is rough: in our test on one face of a metal, it went from 0.8 to 1.9 N/m with the mesh and the thickness.", "The cut breaks 10.0 Ti–S (2.39 to 2.47 Å) and 2.5 Pt–S (2.46 Å) bonds per nm², for the two new faces together.", "The slab's two sides differ, so its energy and stress are their means, and any pair of numbers is in the order of the terminations.", "The slab is bare and stoichiometric. A learned potential (PET-OMat) chose its cut and starting positions, from which r²SCAN relaxed it, with its middle held. A reconstruction may have been missed, and no other thickness was tried.", "The values leave out spin–orbit coupling."], "values": {"mean_surface_energy_J_per_m2": 0.56, "work_function_eV": [5.71, 5.21], "mean_tensile_surface_stress_averaged_over_directions_N_per_m": 0.9, "outer_atoms_move_out_from_slab_middle_A": [{"S": {"least": 0.13, "greatest": 0.32}}, {"S": 0.05}]}, "structure": {"cell": {"a": 11.62, "b": 6.881, "c": 8.194, "beta": 133.85}, "sites": [["Pt", "2a", 0, 0, 0], ["Ti", "4h", 0, 0.2598, 0.5], ["Ti", "4i", 0.2606, 0, 0.0036], ["S", "4i", 0.0308, 0, 0.3284], ["S", "4i", 0.4592, 0, 0.6686], ["S", "8j", 0.212, 0.2477, 0.1713]], "relaxed_in": "r²SCAN", "starting_structure": "a guess, made by putting other elements into another crystal's structure, and relaxing or resizing it with learned potentials", "slab": {"atoms": 26, "thickness_A": 11.8, "surface_cell": {"a": 6.75, "b": 6.75, "gamma": 118.7}}}, "ground_state": {"method": "r²SCAN", "program": "dft", "energy_above_hull_meV_per_atom": 37, "magnetic_order": "none"}, "run_times": {"this_property": ["The learned potential PET-OMat, first guess at the structure, which DFT may not use (13 atoms): 13 s on 4 vCPUs (AMD EPYC).", "The learned potential PET-OMat, screening and relaxations of candidate slabs, 3 runs (at most 112 atoms): from 65 s (1 face) to 6.1 min (13 faces) on 16 vCPUs, summing to 8.6 min.", "r²SCAN relaxation in a fixed cell, 4 runs (cell with vacuum): from 34 s (26 atoms, 36 k-points, 6 steps) to 8.1 min (104 atoms, 12 k-points, 8 steps) on 16 vCPUs, summing to 13 min.", "r²SCAN single point, 8 runs: from 17 s (26 atoms, 64 k-points, cell with vacuum) to 2.3 min (52 atoms, 40 k-points, cell with vacuum) on 16 vCPUs, summing to 8.6 min.", "Together these used 7.9 vCPU-hours.", "These runs were for 4 cuts of its faces together."]}}